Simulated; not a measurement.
{"material": "amorphous Ta₀.₆La₀.₄O₂.₁ on Si₃Ge", "family": "amorphous insulators on silicon, germanium and other cubic channels", "design": {"channel": "Si3Ge", "host": "Ta", "guest": "La", "share": 0.4, "nitrogen": 0}, "what": "one periodic stack of amorphous Ta₀.₆La₀.₄O₂.₁ and Si₃Ge(001), with two interfaces", "formula": "La14Ta20Ge24O87Si64", "method": "A stack is periodic, with two abrupt interfaces on Si₃Ge(001), and has no native oxide, interlayer, hydrogen or fixed charge. The insulator has just enough extra anions to take the electrons of the faces' cut bonds. The channel is an unstrained, ordered cell of eight atoms, and not a random alloy. The insulator was melted and quenched between the faces by the learned potential PET-MAD, with every mass set to 25 u, under restraints that keep the channel whole, its back bonds free of anions, the anions apart and the film unpolarised. Then r²SCAN relaxed it for up to about eight steps at one k-point, with the channel's inner planes held, and lined up the two sides by the potentials at their atoms. The insulator's edges are medians over 6 cells of the glass alone, which PET-MAD quenched and r²SCAN relaxed. They are from PBE0 with 1/ε∞ of exact exchange, in one snapshot of PET-MAD's zero-point and 300 K vibrations. The channel's edges are HSE06's at r²SCAN's lattice, with the valence edge raised as spin–orbit coupling raises r²SCAN's. The code is our DFT code, but for the channel's lattice and spin–orbit shift and the glass's ε∞, which are VASP's.", "check_against_measurements": {"summary": "This method failed its check, against internal photoemission from one group on 12 channels and photoemission from seven groups on silicon. Between channels, a change in the insulator's conduction edge over the channel's valence edge was 0.68 eV off (root mean square), where 0.5 was allowed and predicting no change gives 0.70. A change of insulator was 0.69 eV off for electrons, against 0.64, and 0.87 for holes, against 0.92. Without silica, both were about twice as far off as predicting no change. Against internal photoemission, the conduction edges of insulators other than silica lay 0.5 eV too low on silicon, on average, and 0.5 eV too high on germanium. Barriers for holes were 0.7 eV too high on average, and Al₂O₃'s and HfO₂'s on silicon 0.9 to 2.3 eV too high. Nine of the alloy channels weren't compared, SiGe among them. The channel's gap, which the barrier for electrons subtracts, is unchecked, as are the density, the permittivity and the bonds.", "properties": {}}, "caveats": ["The potential feels no long-range field, and it sets where the ions near the interface end up, and so the interface's dipole. Melting eight pairs again in r²SCAN moved their mean barriers by up to 0.7 eV, and the standard errors leave that out.", "A stack has a gap if r²SCAN gives it over 0.3 eV at its one k-point. The others are averaged in, and the mean is unsound if they are the majority.", "By our own rule, a cell is partly crystallised if its cations' strongest Bragg peak is over half a perfect crystal's. Glassy ones have 0.15 to 0.4 of it, and some lie between.", "The hybrid's gaps of these glasses can miss those of real films by about 2 eV either way. Silica's is 9.9 eV against a measured 8.9 (Afanas'ev and Stesmans, 2000)."], "against_photoemission": "This very pair wasn't compared. In the check's Ta₂O₅ on Si, the barrier for holes is 0.53 eV above one group's measured value. This design may miss by another amount.", "this_stack": {"electron_barrier_ev": 1.35, "hole_barrier_ev": 3.6, "r2scan_gap_at_one_k_point_ev": 1.055}, "mean_of_all_stacks": {"electron_barrier_ev": 1.637, "hole_barrier_ev": 3.313, "percent_with_a_gap": 100.0}, "partly_crystallised": false, "strongest_bragg_peak_of_the_cations": 0.238, "mean_atom_of_the_channel_faces": {"bonds_to_insulator_anions": 2.188, "bonds_to_insulator_cations": 0.0, "bonds_along_the_face": 0.0, "share_with_under_four_bonds": 0.0}, "largest_force_left_ev_angstrom": 0.379, "quench_ps": 14.4, "structure_from_learned_potential": {"lattice_angstrom": [[10.99, 0.0, 0.0], [0.0, 10.99, 0.0], [0.0, 0.0, 30.401]], "sites_fractional": [["Si", 0.966, 0.9864, 0.4544], ["Si", 0.2711, 0.2624, 0.4545], ["Si", 0.0292, 0.5216, 0.4531], ["Si", 0.2405, 0.7162, 0.4497], ["Si", 0.5396, 0.0003, 0.4513], ["Si", 0.7145, 0.2303, 0.4559], ["Si", 0.4631, 0.4746, 0.4463], ["Si", 0.8083, 0.7595, 0.4649], ["Ge", 0.1243, 0.3664, 0.4089], ["Si", 0.3818, 0.116, 0.4124], ["Ge", 0.1182, 0.8708, 0.4128], ["Si", 0.3704, 0.6193, 0.4003], ["Ge", 0.6159, 0.367, 0.4075], ["Si", 0.8686, 0.1322, 0.4091], ["Ge", 0.6416, 0.854, 0.4064], ["Si", 0.8828, 0.627, 0.4091], ["Si", 0.9964, 0.2482, 0.3626], ["Ge", 0.2489, 0.9983, 0.3651], ["Si", 0.9999, 0.7502, 0.362], ["Ge", 0.2429, 0.4925, 0.359], ["Si", 0.4937, 0.242, 0.3618], ["Ge", 0.7493, 0.0003, 0.3616], ["Si", 0.4997, 0.7502, 0.3604], ["Ge", 0.7499, 0.5004, 0.3641], ["Si", 0.1236, 0.1264, 0.3163], ["Si", 0.3764, 0.3736, 0.3163], ["Si", 0.1236, 0.6264, 0.3163], ["Si", 0.3764, 0.8736, 0.3163], ["Si", 0.6236, 0.1264, 0.3163], ["Si", 0.8764, 0.3736, 0.3163], ["Si", 0.6236, 0.6264, 0.3163], ["Si", 0.8764, 0.8736, 0.3163], ["Si", 0.9986, 0.0014, 0.2721], ["Si", 0.2514, 0.2486, 0.2721], ["Si", 0.9986, 0.5014, 0.2721], ["Si", 0.2514, 0.7486, 0.2721], ["Si", 0.4986, 0.0014, 0.2721], ["Si", 0.7514, 0.2486, 0.2721], ["Si", 0.4986, 0.5014, 0.2721], ["Si", 0.7514, 0.7486, 0.2721], ["Ge", 0.1236, 0.3736, 0.2269], ["Si", 0.3764, 0.1264, 0.2269], ["Ge", 0.1236, 0.8736, 0.2269], ["Si", 0.3764, 0.6264, 0.2269], ["Ge", 0.6236, 0.3736, 0.2269], ["Si", 0.8764, 0.1264, 0.2269], ["Ge", 0.6236, 0.8736, 0.2269], ["Si", 0.8764, 0.6264, 0.2269], ["Si", 0.9986, 0.2486, 0.1808], ["Ge", 0.2514, 0.0014, 0.1808], ["Si", 0.9986, 0.7486, 0.1808], ["Ge", 0.2514, 0.5014, 0.1808], ["Si", 0.4986, 0.2486, 0.1808], ["Ge", 0.7514, 0.0014, 0.1808], ["Si", 0.4986, 0.7486, 0.1808], ["Ge", 0.7514, 0.5014, 0.1808], ["Si", 0.1236, 0.1264, 0.1356], ["Si", 0.3764, 0.3736, 0.1356], ["Si", 0.1236, 0.6264, 0.1356], ["Si", 0.3764, 0.8736, 0.1356], ["Si", 0.6236, 0.1264, 0.1356], ["Si", 0.8764, 0.3736, 0.1356], ["Si", 0.6236, 0.6264, 0.1356], ["Si", 0.8764, 0.8736, 0.1356], ["Si", 0.0044, 0.9982, 0.0894], ["Si", 0.2491, 0.2499, 0.0918], ["Si", 0.0006, 0.4991, 0.0904], ["Si", 0.2505, 0.7504, 0.0889], ["Si", 0.4966, 0.0011, 0.0917], ["Si", 0.7644, 0.2405, 0.0905], ["Si", 0.5061, 0.4976, 0.092], ["Si", 0.7534, 0.7477, 0.0927], ["Ge", 0.1206, 0.3645, 0.0435], ["Si", 0.3766, 0.1289, 0.0478], ["Ge", 0.123, 0.8714, 0.0387], ["Si", 0.3855, 0.6275, 0.0479], ["Ge", 0.6463, 0.3766, 0.0483], ["Si", 0.8974, 0.1293, 0.0419], ["Ge", 0.6214, 0.8729, 0.0487], ["Si", 0.8984, 0.6485, 0.0486], ["Si", 0.0253, 0.2476, 0.9813], ["Ge", 0.238, 0.0354, 0.9932], ["Si", 0.9857, 0.7973, 0.9821], ["Ge", 0.2891, 0.4747, 0.003], ["Si", 0.5, 0.2642, 0.0104], ["Ge", 0.7735, 0.9724, 0.0044], ["Si", 0.5213, 0.7329, 0.0026], ["Ge", 0.7532, 0.5391, 0.0047], ["O", 0.3352, 0.7484, 0.4907], ["Ta", 0.0466, 0.7798, 0.7138], ["O", 0.0242, 0.6729, 0.9534], ["O", 0.1726, 0.894, 0.7282], ["O", 0.1024, 0.2763, 0.5738], ["O", 0.2979, 0.5116, 0.9437], ["O", 0.3061, 0.7721, 0.8775], ["O", 0.971, 0.463, 0.4972], ["O", 0.7933, 0.7209, 0.5854], ["O", 0.6817, 0.1154, 0.6758], ["O", 0.5591, 0.1409, 0.5965], ["O", 0.6594, 0.7885, 0.9008], ["O", 0.407, 0.634, 0.7609], ["La", 0.5237, 0.6096, 0.9087], ["O", 0.5048, 0.7373, 0.8358], ["Ta", 0.7776, 0.979, 0.6994], ["O", 0.3276, 0.2851, 0.6012], ["O", 0.4307, 0.9071, 0.597], ["Ta", 0.8195, 0.4214, 0.6416], ["O", 0.6692, 0.5069, 0.6261], ["O", 0.461, 0.7837, 0.9573], ["O", 0.8838, 0.8859, 0.8726], ["O", 0.1628, 0.6933, 0.8103], ["O", 0.293, 0.0115, 0.9358], ["Ta", 0.5291, 0.2521, 0.9079], ["Ta", 0.2909, 0.2528, 0.7343], ["Ta", 0.2432, 0.1755, 0.5637], ["O", 0.9651, 0.6505, 0.7474], ["O", 0.819, 0.5179, 0.9502], ["O", 0.9193, 0.4073, 0.8722], ["O", 0.6686, 0.8528, 0.6897], ["La", 0.6385, 0.2212, 0.7447], ["La", 0.5083, 0.3337, 0.6357], ["O", 0.7502, 0.0067, 0.9468], ["La", 0.2415, 0.8085, 0.6197], ["O", 0.6812, 0.3328, 0.8988], ["O", 0.6803, 0.7255, 0.4924], ["Ta", 0.8894, 0.0488, 0.9125], ["O", 0.8394, 0.4974, 0.7969], ["La", 0.8021, 0.5529, 0.5369], ["O", 0.6945, 0.5725, 0.8618], ["Ta", 0.2293, 0.987, 0.7798], ["O", 0.6852, 0.3126, 0.8088], ["La", 0.0958, 0.8104, 0.8806], ["O", 0.1936, 0.0311, 0.5876], ["O", 0.3921, 0.1117, 0.535], ["O", 0.1788, 0.6471, 0.7038], ["Ta", 0.3425, 0.6134, 0.7036], ["O", 0.3431, 0.2535, 0.9161], ["Ta", 0.9754, 0.5179, 0.9223], ["O", 0.3257, 0.5325, 0.8442], ["Ta", 0.3343, 0.6957, 0.8208], ["O", 0.2018, 0.2183, 0.4994], ["O", 0.45, 0.2725, 0.7082], ["Ta", 0.508, 0.0065, 0.5598], ["O", 0.9028, 0.7186, 0.5053], ["O", 0.1487, 0.1655, 0.9674], ["O", 0.6905, 0.6344, 0.7323], ["O", 0.0092, 0.908, 0.9461], ["La", 0.6316, 0.7245, 0.6285], ["O", 0.9246, 0.1874, 0.9472], ["O", 0.8569, 0.1206, 0.5686], ["O", 0.127, 0.521, 0.8866], ["Ta", 0.2816, 0.4197, 0.8908], ["La", 0.5794, 0.7999, 0.7627], ["O", 0.5521, 0.1941, 0.9661], ["La", 0.1455, 0.4381, 0.6226], ["O", 0.7458, 0.39, 0.7085], ["O", 0.4125, 0.736, 0.6716], ["O", 0.365, 0.4782, 0.6689], ["O", 0.516, 0.9188, 0.4998], ["O", 0.1329, 0.1434, 0.7513], ["Ta", 0.7356, 0.1082, 0.6103], ["O", 0.0624, 0.0609, 0.8872], ["O", 0.6178, 0.6254, 0.9839], ["Ta", 0.7588, 0.4137, 0.8496], ["O", 0.5103, 0.6997, 0.5627], ["Ta", 0.781, 0.7419, 0.8629], ["O", 0.7561, 0.8009, 0.8066], ["O", 0.5334, 0.1163, 0.8745], ["O", 0.1416, 0.6144, 0.4664], ["O", 0.3478, 0.8637, 0.7887], ["O", 0.763, 0.3019, 0.4986], ["La", 0.4655, 0.9164, 0.8942], ["O", 0.9477, 0.2952, 0.6603], ["O", 0.3676, 0.3735, 0.4664], ["O", 0.0388, 0.7994, 0.655], ["O", 0.0089, 0.0302, 0.5027], ["La", 0.9666, 0.2451, 0.5169], ["O", 0.4664, 0.4104, 0.8857], ["La", 0.0666, 0.501, 0.8086], ["O", 0.9136, 0.4532, 0.5916], ["O", 0.5113, 0.5539, 0.4889], ["O", 0.8431, 0.8219, 0.9947], ["O", 0.3549, 0.1093, 0.7641], ["O", 0.826, 0.1171, 0.8627], ["Ta", 0.5059, 0.7226, 0.5049], ["O", 0.8401, 0.907, 0.4675], ["O", 0.9883, 0.3798, 0.7468], ["O", 0.1768, 0.2799, 0.6868], ["Ta", 0.8235, 0.5364, 0.7352], ["O", 0.177, 0.2933, 0.8657], ["O", 0.8418, 0.9839, 0.6395], ["Ta", 0.0107, 0.2427, 0.7149], ["O", 0.6913, 0.0057, 0.7568], ["O", 0.0365, 0.3842, 0.9555], ["La", 0.882, 0.0004, 0.8024], ["O", 0.8818, 0.1326, 0.7304], ["O", 0.4172, 0.3758, 0.9926], ["La", 0.8914, 0.8899, 0.5585], ["O", 0.6797, 0.9586, 0.5738], ["O", 0.0878, 0.94, 0.8104], ["O", 0.2029, 0.6253, 0.603], ["O", 0.8953, 0.5475, 0.6757], ["O", 0.6258, 0.1134, 0.4705], ["O", 0.2583, 0.3806, 0.7692], ["O", 0.7266, 0.2821, 0.618], ["Ta", 0.2146, 0.133, 0.8932], ["O", 0.2816, 0.0473, 0.8471], ["O", 0.9118, 0.8901, 0.7281], ["O", 0.9298, 0.6501, 0.8735]]}, "structure_after_r2scan": {"lattice_angstrom": [[10.99, 0.0, 0.0], [0.0, 10.99, 0.0], [0.0, 0.0, 30.401]], "sites_fractional": [["Si", 0.9639, 0.9865, 0.4523], ["Si", 0.272, 0.2642, 0.4526], ["Si", 0.0287, 0.5235, 0.4523], ["Si", 0.2374, 0.7177, 0.4497], ["Si", 0.5374, 0.0027, 0.4496], ["Si", 0.7144, 0.2297, 0.4554], ["Si", 0.4608, 0.4787, 0.4487], ["Si", 0.7932, 0.7637, 0.4604], ["Ge", 0.1244, 0.3683, 0.4084], ["Si", 0.3815, 0.1172, 0.4116], ["Ge", 0.1173, 0.8714, 0.4125], ["Si", 0.3707, 0.6218, 0.4014], ["Ge", 0.6146, 0.3715, 0.409], ["Si", 0.8685, 0.1341, 0.4082], ["Ge", 0.6407, 0.8564, 0.406], ["Si", 0.882, 0.627, 0.409], ["Si", 0.9969, 0.2492, 0.3618], ["Ge", 0.2488, 0.9986, 0.3644], ["Si", 0.9996, 0.7493, 0.3618], ["Ge", 0.2449, 0.4944, 0.359], ["Si", 0.4952, 0.2446, 0.3618], ["Ge", 0.7502, 0.0015, 0.3607], ["Si", 0.5001, 0.7501, 0.3604], ["Ge", 0.7505, 0.5007, 0.3638], ["Si", 0.1236, 0.1264, 0.3163], ["Si", 0.3764, 0.3736, 0.3163], ["Si", 0.1236, 0.6264, 0.3163], ["Si", 0.3764, 0.8736, 0.3163], ["Si", 0.6236, 0.1264, 0.3163], ["Si", 0.8764, 0.3736, 0.3163], ["Si", 0.6236, 0.6264, 0.3163], ["Si", 0.8764, 0.8736, 0.3163], ["Si", 0.9986, 0.0014, 0.2721], ["Si", 0.2514, 0.2486, 0.2721], ["Si", 0.9986, 0.5014, 0.2721], ["Si", 0.2514, 0.7486, 0.2721], ["Si", 0.4986, 0.0014, 0.2721], ["Si", 0.7514, 0.2486, 0.2721], ["Si", 0.4986, 0.5014, 0.2721], ["Si", 0.7514, 0.7486, 0.2721], ["Ge", 0.1236, 0.3736, 0.2269], ["Si", 0.3764, 0.1264, 0.2269], ["Ge", 0.1236, 0.8736, 0.2269], ["Si", 0.3764, 0.6264, 0.2269], ["Ge", 0.6236, 0.3736, 0.2269], ["Si", 0.8764, 0.1264, 0.2269], ["Ge", 0.6236, 0.8736, 0.2269], ["Si", 0.8764, 0.6264, 0.2269], ["Si", 0.9986, 0.2486, 0.1808], ["Ge", 0.2514, 0.0014, 0.1808], ["Si", 0.9986, 0.7486, 0.1808], ["Ge", 0.2514, 0.5014, 0.1808], ["Si", 0.4986, 0.2486, 0.1808], ["Ge", 0.7514, 0.0014, 0.1808], ["Si", 0.4986, 0.7486, 0.1808], ["Ge", 0.7514, 0.5014, 0.1808], ["Si", 0.1236, 0.1264, 0.1356], ["Si", 0.3764, 0.3736, 0.1356], ["Si", 0.1236, 0.6264, 0.1356], ["Si", 0.3764, 0.8736, 0.1356], ["Si", 0.6236, 0.1264, 0.1356], ["Si", 0.8764, 0.3736, 0.1356], ["Si", 0.6236, 0.6264, 0.1356], ["Si", 0.8764, 0.8736, 0.1356], ["Si", 0.0026, 0.0001, 0.0888], ["Si", 0.2482, 0.2509, 0.0916], ["Si", 0.0007, 0.499, 0.0905], ["Si", 0.2461, 0.7541, 0.0891], ["Si", 0.493, 0.0039, 0.0919], ["Si", 0.7624, 0.2419, 0.0912], ["Si", 0.5042, 0.499, 0.0923], ["Si", 0.7513, 0.7497, 0.0922], ["Ge", 0.1197, 0.3657, 0.043], ["Si", 0.3771, 0.1339, 0.0466], ["Ge", 0.1215, 0.8753, 0.0369], ["Si", 0.3793, 0.6292, 0.0494], ["Ge", 0.6458, 0.3778, 0.0489], ["Si", 0.8919, 0.1325, 0.0417], ["Ge", 0.6147, 0.8759, 0.0487], ["Si", 0.8991, 0.6483, 0.0485], ["Si", 0.0155, 0.2485, 0.984], ["Ge", 0.2346, 0.0443, 0.993], ["Si", 0.9748, 0.7966, 0.9846], ["Ge", 0.2866, 0.4758, 0.0052], ["Si", 0.4991, 0.2721, 0.0098], ["Ge", 0.7661, 0.9769, 0.0057], ["Si", 0.5146, 0.7319, 0.0045], ["Ge", 0.7533, 0.5389, 0.0059], ["O", 0.3285, 0.7529, 0.4916], ["Ta", 0.0557, 0.7766, 0.711], ["O", 0.0076, 0.6747, 0.9526], ["O", 0.1786, 0.8841, 0.7298], ["O", 0.1057, 0.2799, 0.5717], ["O", 0.2761, 0.5071, 0.946], ["O", 0.2926, 0.7808, 0.8776], ["O", 0.9693, 0.4643, 0.4963], ["O", 0.7873, 0.7262, 0.5824], ["O", 0.684, 0.1054, 0.6717], ["O", 0.5805, 0.1651, 0.5879], ["O", 0.664, 0.7773, 0.9023], ["O", 0.3965, 0.6436, 0.7621], ["La", 0.5602, 0.5842, 0.9143], ["O", 0.4973, 0.7399, 0.8391], ["Ta", 0.7848, 0.9727, 0.6965], ["O", 0.3285, 0.2872, 0.5997], ["O", 0.4436, 0.9389, 0.5967], ["Ta", 0.8236, 0.4393, 0.6416], ["O", 0.6675, 0.5028, 0.6147], ["O", 0.4613, 0.7687, 0.9564], ["O", 0.8754, 0.8878, 0.8705], ["O", 0.1555, 0.7034, 0.8097], ["O", 0.2884, 0.0152, 0.9357], ["Ta", 0.5155, 0.2534, 0.9069], ["Ta", 0.3116, 0.2376, 0.729], ["Ta", 0.2463, 0.1781, 0.5607], ["O", 0.9556, 0.6486, 0.7431], ["O", 0.7971, 0.5271, 0.9475], ["O", 0.9081, 0.4096, 0.8715], ["O", 0.6732, 0.8471, 0.6914], ["La", 0.6485, 0.2243, 0.7375], ["La", 0.5137, 0.3434, 0.6291], ["O", 0.7423, 0.0082, 0.9475], ["La", 0.264, 0.8084, 0.6119], ["O", 0.6616, 0.3505, 0.8949], ["O", 0.6698, 0.727, 0.4919], ["Ta", 0.884, 0.0472, 0.9141], ["O", 0.8312, 0.498, 0.7925], ["La", 0.8012, 0.5568, 0.535], ["O", 0.6925, 0.5729, 0.8544], ["Ta", 0.2282, 0.9898, 0.7802], ["O", 0.7018, 0.2929, 0.8056], ["La", 0.0849, 0.8147, 0.8813], ["O", 0.2004, 0.0319, 0.5831], ["O", 0.3998, 0.1295, 0.5316], ["O", 0.1743, 0.6306, 0.7054], ["Ta", 0.3429, 0.617, 0.7039], ["O", 0.336, 0.2559, 0.917], ["Ta", 0.9628, 0.5205, 0.9226], ["O", 0.3035, 0.5333, 0.8427], ["Ta", 0.3277, 0.6974, 0.8231], ["O", 0.2005, 0.2163, 0.4969], ["O", 0.4645, 0.2549, 0.6983], ["Ta", 0.5185, 0.0248, 0.555], ["O", 0.8919, 0.7212, 0.5016], ["O", 0.1421, 0.1715, 0.9679], ["O", 0.6536, 0.6398, 0.7392], ["O", 0.9943, 0.9078, 0.9469], ["La", 0.6415, 0.7142, 0.6311], ["O", 0.9197, 0.1867, 0.9474], ["O", 0.8771, 0.1334, 0.5721], ["O", 0.1122, 0.525, 0.8877], ["Ta", 0.2693, 0.4243, 0.892], ["La", 0.5609, 0.8215, 0.7631], ["O", 0.553, 0.206, 0.9648], ["La", 0.1544, 0.4339, 0.6226], ["O", 0.748, 0.4076, 0.7088], ["O", 0.4096, 0.7454, 0.673], ["O", 0.3856, 0.4816, 0.672], ["O", 0.5096, 0.9225, 0.4979], ["O", 0.1471, 0.1351, 0.7477], ["Ta", 0.7452, 0.1149, 0.6087], ["O", 0.0575, 0.0569, 0.8881], ["O", 0.6151, 0.6239, 0.9902], ["Ta", 0.7545, 0.4084, 0.8453], ["O", 0.4968, 0.7177, 0.5658], ["Ta", 0.7745, 0.7432, 0.859], ["O", 0.7435, 0.8122, 0.8043], ["O", 0.5233, 0.1133, 0.8763], ["O", 0.1406, 0.6153, 0.4674], ["O", 0.3467, 0.8672, 0.7918], ["O", 0.7645, 0.2985, 0.4986], ["La", 0.4644, 0.9025, 0.8968], ["O", 0.9671, 0.3555, 0.6695], ["O", 0.3656, 0.3751, 0.4672], ["O", 0.0628, 0.8001, 0.6525], ["O", 0.0068, 0.0297, 0.5008], ["La", 0.9701, 0.2463, 0.5148], ["O", 0.4501, 0.4155, 0.8847], ["La", 0.0504, 0.5172, 0.8096], ["O", 0.9213, 0.4723, 0.5934], ["O", 0.5023, 0.5557, 0.4932], ["O", 0.8329, 0.8267, 0.997], ["O", 0.3689, 0.0928, 0.7589], ["O", 0.8225, 0.1176, 0.864], ["Ta", 0.4982, 0.7264, 0.5072], ["O", 0.8373, 0.9096, 0.4655], ["O", 0.0132, 0.349, 0.7618], ["O", 0.1852, 0.2785, 0.6853], ["Ta", 0.7977, 0.5616, 0.7343], ["O", 0.1632, 0.2963, 0.8697], ["O", 0.8392, 0.9739, 0.6356], ["Ta", 0.0258, 0.247, 0.7165], ["O", 0.6988, 0.0149, 0.7533], ["O", 0.0117, 0.3897, 0.9582], ["La", 0.8766, 0.0084, 0.8025], ["O", 0.8928, 0.136, 0.7216], ["O", 0.4202, 0.3865, 0.9912], ["La", 0.8891, 0.8921, 0.5543], ["O", 0.6899, 0.9773, 0.5669], ["O", 0.0813, 0.947, 0.8089], ["O", 0.227, 0.6185, 0.6054], ["O", 0.8308, 0.5983, 0.671], ["O", 0.6257, 0.1124, 0.4703], ["O", 0.305, 0.3596, 0.7659], ["O", 0.7479, 0.2866, 0.6262], ["Ta", 0.2072, 0.1349, 0.8931], ["O", 0.271, 0.0616, 0.8437], ["O", 0.9204, 0.8887, 0.7245], ["O", 0.9231, 0.6518, 0.8692]]}, "definitions": "The barrier for holes is the channel's valence edge less the insulator's, and that for electrons is the insulator's conduction edge less the channel's. By our own rule, the glass's valence edge passes over one filled level for every 20 anions, which in oxides usually puts it 0.2 to 0.7 eV under the highest, and with nitrogen can put it further. Its conduction edge passes over up to as many empty levels that are spread over fewer than ten atoms.", "run_times": ["r²SCAN and HSE06 on the channel's crystal in our DFT code (8 atoms): 120 s on 16 vCPUs (Intel Xeon).", "melt, quench and vibrations of the glass with PET-MAD, 6 runs (93 atoms): 1,301 to 1,402 s each on 4 vCPUs (AMD EPYC).", "r²SCAN relaxation of the glass in our DFT code, 6 runs (93 atoms): 274 to 782 s each on 16 vCPUs (AMD EPYC, Intel Xeon).", "levels of the glass in our DFT code, once with HSE06 and twice with dielectric-dependent PBE0, 6 runs (93 atoms): 253 to 1,895 s each on 16 vCPUs (AMD EPYC, Intel Xeon).", "melt and quench of the insulator on the channel with PET-MAD, 10 runs (209 atoms): 513 to 1,065 s each on 16 vCPUs (AMD EPYC, Intel Xeon).", "r²SCAN relaxation of the stack in our DFT code, 10 runs (209 atoms): 185 to 395 s each on 16 vCPUs (AMD EPYC, Intel Xeon)."]}